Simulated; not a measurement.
{"formula": "CsPoF6", "space_group": "R-3m", "property": "magnetic ordering temperature, exchange couplings and magnons", "method": {"name": "r²SCAN linear response, with a classical Monte Carlo", "program": "The DFT code and UppASD 6.0.2", "known_error": "Our tests had too few crystals with such spins to give its error."}, "notes": ["These values belong to the calculated collinear order, which may well not be the real one, and another order would have others.", "The spins are turned slightly, with all the electrons free to relax, and the energy is mapped on E = −Σ J e·e over pairs of unit vectors, so a positive J favours parallel spins.", "The response is on a k-mesh of 160 points, with 92 empty bands and a smearing of 0.05 eV.", "The Curie–Weiss temperature is much rougher than an ordering temperature, and can have the wrong sign where couplings compete.", "The values leave out spin–orbit coupling.", "The remaining notes are on the crystal's structure and ground state.", "Nearly all the compounds of Po from which the hull is built are copies of like elements' compounds, so a missing competing phase is likelier than usual.", "Without spin–orbit coupling, the gap in r²SCAN of a compound of Pb, Bi or Po can be far wider than the real one, as it is in PbTe and Bi₂Te₃.", "r²SCAN can choose the wrong magnetic order, or give one to a crystal that really has none."], "caution": "Some of these results are doubtful; see the notes after them.", "structure": {"cell": {"a": 8.229, "c": 8.28}, "sites": [["Cs", "3a", 0, 0, 0], ["Po", "3b", 0, 0, 0.5], ["F", "18h", 0.1154, 0.8846, 0.6482]], "relaxed_in": "r²SCAN", "starting_structure": "a guess, made by putting other elements into another crystal's structure, with its cell estimated from like compounds, by learned potentials and a fit to DFT's volumes"}, "values": {"curie_temperature_K": null}, "ground_state": {"method": "r²SCAN", "program": "dft", "energy_above_hull_meV_per_atom": 0, "magnetic_order": "ferromagnetic", "kind_of_order_is_decided_in_this_method": false}, "notes_on_the_results": {"notes": ["None of the figures below is given as a value, since its spins lie on molecules or small clusters, whose atoms turn together, and the model takes each atom for a spin of its own.", "In this calculation it is an insulator, with a gap of 0.41 eV. That is judged on a k-mesh, between whose points so narrow a gap may close. Its spins are Po 0.28 and F 0.12 μB, with what they induce around them.", "The chief couplings in meV, each with the first atom's number of such neighbours: Po–F +29.9 (6 at 2.05 Å); F–F +10.8 (2 at 2.85 Å), +11.2 (2 at 2.95 Å), −0.07 (2 at 3.12 Å), +0.06 (1 at 3.40 Å), +0.01 (4 at 3.85 Å), +19.4 (1 at 4.10 Å).", "All of one atom's couplings add up to: Po +178, F +92.8 meV. The model fades them out between 7 and 14 Å, and each sum is of the faded ones, though the chief couplings are given whole.", "Cooled in UppASD, the model ends in a spiral or canted state, 0.24 meV per spin below this order. That gain is 0.5% of the cooled state's energy. In that state the Po–F pairs at 4.45 Å that are parallel in this order have a mean cosine of −0.82, and the Po–F pairs at 7.00 Å that are parallel in this order have a mean cosine of −0.82.", "In a classical Monte Carlo (UppASD) it is disordered even at a twenty-fifth of the 432 K of mean field, so no ordering temperature or magnons are given. Its couplings of over a twentieth of the strongest join the spins only into small groups. The Curie–Weiss temperature is +406 K for these classical spins.", "With the same couplings, quantum spins that all had one S would have mean-field and Curie–Weiss temperatures (S + 1)/S times as large as these classical ones. But the model's moments differ in size, and if the real spins do too, no such factor holds.", "The remaining notes are on the crystal's structure and ground state.", "The magnetic order is undecided, since a rougher run with opposed spins, which are slight within the atomic spheres, ended near or below parallel spins and wasn't followed up."]}, "run_times": {"this_property": ["r²SCAN single point (8 atoms, 100 k-points, spin-polarised, light settings): 17 s on 4 vCPUs (Intel Xeon).", "r²SCAN single point with exchange couplings (8 atoms, 160 k-points, spin-polarised): 6.6 min on 4 vCPUs (Intel Xeon).", "UppASD, classical Heisenberg Monte Carlo temperature scan with the model's ground state (7 spins and 1,762 couplings per cell, supercells of some thousands of spins): 12 s on 16 vCPUs (AMD EPYC).", "Together these used 31 vCPU-minutes."]}}